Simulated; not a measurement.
{"formula": "SrBi2O6", "space_group": "P-31m", "property": "point defect", "of": {"defect": "interstitial Sr"}, "method": {"name": "HSE06 supercell at one k-point, with the atoms held where r²SCAN left them after a search in PBEsol, and corrected for its size", "program": "VASP 6.6.1, with our DFT code for the band gap and the permittivities, and pydefect 0.10.1 for the correction", "known_error": "This sort of defect wasn't checked systematically, but donors' levels deeper than 0.1 eV were 0.3 eV from measured ones on average, and anion vacancies' 0.5 eV."}, "notes": ["Charges from +2 to 0 were calculated, in a supercell of 54 atoms whose images lie 9.6 Å apart. There, at one mean-value k-point, away from Γ, VASP relaxed six defect structures with PBEsol, and then, with r²SCAN, the best at each charge that the defect held. A relaxation stops, often at its first step in the second functional, once it is predicted to gain under 4 meV more in the first or 8 meV in the second, and that gain is counted. One that runs out of steps may have up to 50 meV left. The size correction (after Kumagai and Oba) uses a static permittivity of 7.7 to 12.4 by axis.", "Only its likeliest places were calculated, so a lower one may have been missed. Only the nearest neighbours are listed, so longer bonds may be left out.", "In such a compound of Bi, HSE06's gap may be too wide as well as too narrow, and the levels' depths err with it.", "The remaining notes are on the crystal's structure and ground state.", "The gap in r²SCAN is typically 20 to 30% too narrow, by our tests."], "caution": "Some of these results are doubtful; see the notes after them.", "values": {"host_band_gap_eV": 2.77, "stable_charges": null, "transition_levels": [{"charges": "+2/+1", "above_valence_band_eV": null, "below_conduction_band_eV": null}, {"charges": "+1/0", "above_valence_band_eV": null, "below_conduction_band_eV": null}]}, "structure": {"cell": {"a": 5.571, "c": 5.369}, "sites": [["Sr", "1a", 0, 0, 0], ["Bi", "2d", "1/3", "2/3", 0.5], ["O", "6k", 0.3706, 0, 0.2831]], "relaxed_in": "r²SCAN", "starting_structure": "a measured one from the Crystallography Open Database"}, "ground_state": {"method": "r²SCAN", "program": "our DFT code", "energy_above_hull_meV_per_atom": 21, "magnetic_order": "none"}, "notes_on_the_results": {"notes": ["VASP then ran HSE06 on two of the defect's structures and on the perfect cell, with the atoms held. Those are the states that were stable in r²SCAN or might become so, and the hybrid hasn't tested any other charge. The valence-band top is the perfect cell's highest level, moved by r²SCAN's step from its k-point to the true top, and the gap of 2.8 eV is HSE06's by our DFT code. These values leave out spin–orbit coupling, which widens the ground state's gap by 0.04 eV.", "As the Fermi level rises through the gap, the defect's charge seems to go from +2 to +1, then 0. (+2/+1) isn't settled: at a charge of +1, the search for a trapped electron found only one that has at most a quarter of its orbital on any one atom, and whose depth this method can't give. Such a carrier can still be a small polaron that one atom shares with its neighbours. By r²SCAN or r²SCAN+rVV10, with the self-interaction taken out, most that we examined had over two thirds of their orbital on seven atoms. (+1/0) isn't settled: at a charge of +1, the search for a trapped electron found only one that has at most a quarter of its orbital on any one atom, and whose depth this method can't give. It isn't known whether the defect can turn negative.", "Counting from the valence-band top, the study from r²SCAN's energies, in the same gap, has (+2/+1) not settled; (+1/0) not settled. Not all of that study's levels are settled.", "At a charge of +2, it has 6 O at 2.42 Å.", "In HSE06 some of the charge is in a band at a charge of +1, so that state is left out.", "These further numbers aren't settled. A state at a charge of +1 isn't counted, since some of the charge is in a band. If it is counted, then by HSE06's own states, at +2 and +1, (+2/+1) lies 0.13 eV below the conduction-band bottom. The energy of an electron in a wide orbital depends on the cell. At its one k-point, the perfect crystal's lowest empty level lies 0.45 eV above the conduction-band bottom, and the electron gains up to 0.15 eV by exchange with itself.", "The remaining notes are on the crystal's structure and ground state.", "Learned potentials relaxed some other structures of this formula and put them higher, and DFT didn't calculate them, so one may still be lower."]}, "run_times": {"this_property": ["Our DFT code, r²SCAN single point (9 atoms, 80 k-points): 3 s on 4 vCPUs (AMD EPYC 9R45).", "Our DFT code, HSE06 single point with band energies (9 atoms, 80 k-points, bands at 1 k-point): 21 s on 16 vCPUs (AMD EPYC).", "Our DFT code, r²SCAN single point with band energies (9 atoms, 150 k-points, bands at 4 k-points): 7 s on 4 vCPUs (AMD EPYC).", "Our DFT code, r²SCAN DFPT Γ-point phonons, permittivity and Born charges with their ground state (9 atoms, 5×5×5 k-mesh, further k-points of its own for the field's response): 19 s on 16 vCPUs (AMD EPYC).", "pydefect, finite-size charge corrections, 10 runs: 2 to 3 s each on 4 vCPUs, summing to 22 s.", "Its runs, timed or not, include those on the perfect crystal, and the semilocal search for the defect's structures."]}}